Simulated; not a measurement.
{"formula": "Cu3O2(AsF6)", "space_group": "C2/m", "property": "plasma frequency and Fermi velocity", "method": {"name": "r²SCAN+U+rVV10 (U = 3 eV on Cu)", "program": "The DFT code and BoltzTraP2 26.3.1", "known_error": "In our tests on 28 metals, its plasma frequencies missed the measured ones by 13% in the median and were mostly too high, most of all in the magnets Fe and FeSn, at 1.7 and 2.6 times the measured."}, "notes": ["BoltzTraP2 interpolated the bands from 15766 irreducible k-points. The sums over the Fermi surface are at 300 K, without spin–orbit coupling. The plasma frequency is Drude's, unscreened. All electrons are taken to have one mean free path λ, which isn't calculated. Correlations that make electrons heavier are left out.", "These figures depend on the U, and this method can leave a real Mott insulator metallic.", "These are the figures of the magnetic order that is given, and can change much with that order.", "The remaining notes are on the crystal's structure and ground state.", "r²SCAN+U+rVV10 can choose the wrong magnetic order, or give one to a crystal that really has none."], "caution": "Some of these results are doubtful; see the notes after them.", "values": {"plasma_frequency_eV": 0.47, "rms_fermi_velocity_1e5_m_per_s": 1.76, "resistivity_times_mean_free_path_1e-16_ohm_m2": 488, "lowest_plasma_frequency_eV": 0.17, "highest_plasma_frequency_eV": 0.64, "resistivity_times_mean_free_path_along_best_axis_1e-16_ohm_m2": 277, "resistivity_times_mean_free_path_along_worst_axis_1e-16_ohm_m2": null, "spin_polarisation_of_current_percent": -100}, "structure": {"cell": {"a": 10.271, "b": 6.162, "c": 4.99, "beta": 90.27}, "sites": [["Cu", "2a", 0, 0, 0], ["Cu", "4e", 0.25, 0.25, 0], ["As", "2d", 0, 0.5, 0.5], ["O", "4i", 0.1691, 0, 0.9045], ["F", "4i", 0.4034, 0, 0.207], ["F", "8j", 0.099, 0.2997, 0.3636]], "relaxed_in": "r²SCAN+U+rVV10 (U = 3 eV on Cu)", "starting_structure": "a calculated one from the Alexandria database"}, "ground_state": {"method": "r²SCAN+U+rVV10", "program": "dft", "energy_above_hull_meV_per_atom": 216, "magnetic_order": "ferromagnetic", "kind_of_order_is_decided_in_this_method": false}, "notes_on_the_results": {"notes": ["The plasma frequency is 0.64 eV along b, 0.47 at 5° from a and 0.17 at 5° from the normal to the ab plane, with a root mean square of 0.47.", "The resistivity times λ is 277 × 10⁻¹⁶ Ω m² along b, 466 at 3° from a and 2500 at 3° from the normal to the ab plane, with a harmonic mean of 488. A product of over 999 isn't given as a value, since it is only rough, and the k-mesh's noise can make it far too low.", "The mean plasma frequency is 0.00 eV for the majority spin and 0.47 eV for the minority spin, which add in squares. In these sums the two spins have 0.00 and 0.04 states per eV and atom. With one relaxation time, the current's spin polarisation is 100%, in favour of the minority spin.", "A plasma frequency under 0.2 eV may be mostly the k-mesh's noise.", "In this method it has few carriers, whose number rests on a slight overlap of the bands, so these figures are only rough.", "The remaining notes are on the crystal's structure and ground state.", "The crystal's strongest bonds, judged by their lengths, formed layers before its relaxation, and now form a three-dimensional network.", "The magnetic order is undecided, since the lowest states are too close to rank with confidence.", "The gap depends on the order: in r²SCAN+U+rVV10 and on the same k-points, another state, with opposed spins and no net moment, has a gap that is 0.12 eV wider.", "The crystal comes out as a metal with its U, which suits insulators: a U favours moments, and an order of charges or orbitals that would open a gap can be missed."]}, "run_times": {"this_property": ["r²SCAN+U+rVV10 single point with band energies, 47 runs (12 atoms, 576 k-points, spin-polarised): from 36 s (bands at 140 k-points) to 52 s (bands at 685 k-points) on 16 vCPUs (AMD EPYC), summing to 34 min.", "BoltzTraP2, band interpolation and Boltzmann transport, 4 runs (12 atoms, 5 bands): from 3 s (140 irreducible k-points) to 22 s (2,527 irreducible k-points) on 4 vCPUs (Intel Xeon), summing to 33 s.", "BoltzTraP2, band interpolation and Boltzmann transport, 2 runs (12 atoms, 5 bands): 2.7 min (7,271 irreducible k-points) and 16 min (15,766 irreducible k-points) on 32 vCPUs.", "Together these used 19 vCPU-hours."]}}